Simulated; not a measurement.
{"formula": "Li5AlCl8", "space_group": "Cmmm", "property": "electric field gradients and quadrupole couplings", "method": {"name": "r²SCAN", "program": "dft", "known_error": "In our tests on 74 crystals, 83 quadrupole couplings of various elements lay typically 10% from the measured ones, and within 25% four times in five, though small ones can be far off."}, "notes": ["The gradients are for atoms at rest. Vzz is the tensor's principal value of largest size. A coupling is the size of eQVzz/h, for the isotope's tabulated quadrupole moment Q (Stone, IAEA, INDC(NDS)-0833, 2021). A site's number counts its element's sites in the structure's order.", "The remaining notes are on the crystal's structure and ground state.", "The gap of a halide in r²SCAN is typically 25 to 35% too narrow, by our tests."], "caution": "Some of these results are doubtful; see the notes after them.", "values": {"sites": {"Li1": {"Vzz_1e21_V_per_m2": -0.038, "asymmetry": 1.0, "isotope": "7Li", "quadrupole_coupling_size_MHz": 0.037, "highest_NQR_line_MHz": 0.021}, "Li2": {"Vzz_1e21_V_per_m2": -0.011, "asymmetry": 0.14, "isotope": "7Li", "quadrupole_coupling_size_MHz": 0.011, "highest_NQR_line_MHz": 0.006}, "Al": {"Vzz_1e21_V_per_m2": 0.36, "asymmetry": 0.16, "isotope": "27Al", "quadrupole_coupling_size_MHz": 1.29, "highest_NQR_line_MHz": 0.384}, "Cl1": {"Vzz_1e21_V_per_m2": -2.74, "asymmetry": 0.37, "Vzz_axis": "along b (towards a neighbouring Li)", "isotope": "35Cl", "quadrupole_coupling_size_MHz": 5.42, "highest_NQR_line_MHz": 2.77}, "Cl2": {"Vzz_1e21_V_per_m2": 7.07, "asymmetry": 0.04, "Vzz_axis": "along b (towards a neighbouring Al)", "isotope": "35Cl", "quadrupole_coupling_size_MHz": 14.0, "highest_NQR_line_MHz": 6.98}, "Cl3": {"Vzz_1e21_V_per_m2": 8.55, "asymmetry": 0.5, "Vzz_axis": "towards a neighbouring Al", "isotope": "35Cl", "quadrupole_coupling_size_MHz": 16.9, "highest_NQR_line_MHz": 8.79}}}, "structure": {"cell": {"a": 7.234, "b": 10.156, "c": 7.214}, "sites": [["Li", "2a", 0, 0, 0], ["Li", "8m", 0.25, 0.25, 0.2333], ["Al", "2d", 0, 0, 0.5], ["Cl", "4i", 0, 0.2486, 0], ["Cl", "4j", 0, 0.2306, 0.5], ["Cl", "8o", 0.2277, 0, 0.2715]], "relaxed_in": "r²SCAN", "starting_structure": "a calculated one, made by putting other elements into a structure from the Materials Project or the Crystallography Open Database and relaxing it with the learned potential PET-OMat"}, "ground_state": {"method": "r²SCAN", "program": "dft", "energy_above_hull_meV_per_atom": 8, "magnetic_order": "none"}, "notes_on_the_results": {"notes": ["By Löwdin's projections, Cl1's p orbital along the axis of Vzz holds 1.94 electrons, and the two across it 1.92 each on average; Cl2's p orbital along the axis of Vzz holds 1.74 electrons, and the two across it 1.92 each on average; Cl3's p orbital along the axis of Vzz holds 1.73 electrons, and the two across it 1.92 each on average. These counts move charge from anions to cations, so they compare only between sites with like neighbours, and to about 0.03 electron. In our tests an imbalance of under 0.2 electron followed the gradient poorly.", "Where the asymmetry is near 1, Vzz's sign and axis say little."]}, "run_times": {"this_property": ["r²SCAN single point with electric field gradients (14 atoms, 144 k-points): 6 s on 4 vCPUs (AMD EPYC).", "r²SCAN single point (14 atoms, 144 k-points): 9 s on 4 vCPUs (AMD EPYC).", "Together these used 60 vCPU-seconds."]}}